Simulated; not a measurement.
{"formula": "CsMgInF6", "space_group": "Imma", "property": "spin–orbit splittings at the band edges", "method": {"name": "r²SCAN with spin–orbit coupling", "program": "dft", "known_error": "In our tests on 11 semiconductors with no atom heavier than tellurium, r²SCAN's split-off energies were typically 5% under the measured ones (in Carrier and Wei, arXiv:cond-mat/0403409), while its gaps are usually too narrow, and its spin splittings have had only one test against measurement (Sakano et al., arXiv:1205.3005)."}, "notes": ["The bands, and so the gap, were made self-consistent with spin–orbit coupling, with no atom moved.", "The crystal has an inversion, which with time reversal keeps every level twofold, so no band's spins are split.", "Coordinates of k are in the reciprocal axes of the conventional cell.", "The remaining notes are on the crystal's structure and ground state.", "The gap of a halide in r²SCAN is typically 25 to 35% too narrow, by our tests."], "values": {"r²SCAN_gap_without_the_coupling_eV": 5.56, "r²SCAN_gap_with_the_coupling_eV": 5.56, "valence_top_at": "near k = (0.58, 0, 0)", "conduction_bottom_at": "Γ", "valence_spin_splitting_meV": 0, "valence_spin_splitting_coefficient_α_eV_Å": 0, "conduction_spin_splitting_meV": 0, "conduction_spin_splitting_coefficient_α_eV_Å": 0}, "structure": {"cell": {"a": 7.405, "b": 7.711, "c": 10.607}, "sites": [["Cs", "4e", 0, 0.25, 0.5924], ["Mg", "4c", 0.25, 0.25, 0.25], ["In", "4a", 0, 0, 0], ["F", "4e", 0, 0.25, 0.3007], ["F", "4e", 0, 0.25, 0.9172], ["F", "16j", 0.206, 0.0658, 0.1208]], "relaxed_in": "r²SCAN", "starting_structure": "a calculated one from the Materials Project"}, "ground_state": {"method": "r²SCAN", "program": "dft", "energy_above_hull_meV_per_atom": 0, "magnetic_order": "none"}, "notes_on_the_results": {"notes": ["Without the coupling, neither edge is a threefold level that lies clear of the other bands, so no split-off energy is given."]}, "run_times": {"this_property": ["r²SCAN+SOC single point with band energies (18 atoms, 3×3×3 k-mesh, with a search for the band edges over many further k-points): 13 s on 16 vCPUs (Intel Xeon)."]}}